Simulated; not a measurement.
{"formula": "Y6CrSb2", "space_group": "P-62m", "property": "relaxed structure and formation energy", "method": {"name": "r²SCAN+rVV10", "program": "dft"}, "notes": ["A learned potential took the relaxation's first steps, and DFT finished it. No distortion of lower symmetry was looked for, except any that an order of spins or orbitals brings, so the crystal may be unstable against one.", "The values with spin–orbit coupling rest on a further run, with no atom moved and the spins started along c. All the others leave it out.", "The hull is built from a list of measured and predicted phases of these elements, in the same method. Most of those were relaxed by a learned potential and then loosely by DFT, which in a few left the potential's cell as it was.", "In our tests the cohesive energies of 22 transition metals missed by 0.4 eV per atom on average, and a compound carries its elements' errors in proportion.", "The states at the Fermi level are averaged over about 0.1 eV.", "A label such as Y1 counts that element's sites, in the structure's order.", "Our list of phases has no other structure of this formula, so none was compared.", "r²SCAN puts the magnetic metals Cr, Fe and Co too low in energy beside many of their compounds, so one that has been made can seem unstable, most of all where that element is among its competing phases. In our tests, the formation energies of CoSb, Co₂P, Zr₂Co, HfCo₂, FeGe, FeSi and Cr₃Si lay about 0.1 to 0.2 eV per atom above measured ones, but those of Pt's alloys with Cr or Fe (CrPt₃, FePt, FePt₃ and Fe₃Pt) lay about as far below.", "r²SCAN+rVV10 can give a metal moments that are too large, or that the real one lacks, and can choose the wrong order."], "values": {"formation_energy_eV_per_atom": -0.655, "energy_above_hull_meV_per_atom": 7, "cohesive_energy_eV_per_atom": 4.59, "band_gap_eV": 0.0, "states_at_fermi_level_per_eV_per_atom": 0.52, "unenhanced_sommerfeld_coefficient_mJ_per_K2_per_mol_of_atoms": 1.22, "density_g_per_cm3": 5.45, "volume_Å3_per_atom": 28.08, "magnetic_order": "ferrimagnetic", "kind_of_order_is_decided_in_this_method": true, "net_moment_μB_per_formula_unit": 0.76, "formation_energy_with_spin_orbit_eV_per_atom": -0.655, "band_gap_with_spin_orbit_eV": 0.0, "states_at_fermi_level_with_spin_orbit_per_eV_per_atom": 0.51, "dimensions_of_bonding": 3, "is_polar": false, "nearest_neighbours_Å": {"Y–Cr": 2.94, "Y–Sb": 3.18}, "neighbours": {"Y1": "4 Sb at 3.29 Å, 1 Cr at 3.36 Å and 6 Y (2 at 3.58 and 4 at 3.63 Å)", "Y2": "2 Cr at 2.94 Å, 2 Sb at 3.18 Å and 8 Y (2 at 3.48, 2 at 3.58 and 4 at 3.63 Å)", "Cr": "9 Y (6 at 2.94 and 3 at 3.36 Å) [tricapped trigonal prism]", "Sb": "9 Y (3 at 3.18 and 6 at 3.29 Å)"}, "lowest_mixture_of_other_formulas": [{"formula": "Y5Sb3", "space_group": "P6_3/mcm", "share_of_atoms": 0.593, "formation_energy_eV_per_atom": -1.117, "structure_is_from": "the Materials Project"}, {"formula": "Y", "share_of_atoms": 0.296}, {"formula": "Cr", "share_of_atoms": 0.111}], "energy_above_that_mixture_meV_per_atom": 7}, "structure": {"cell": {"a": 8.231, "c": 4.307}, "sites": [["Y", "3f", 0.408, 0, 0], ["Y", "3g", 0.7561, 0, 0.5], ["Cr", "1a", 0, 0, 0], ["Sb", "2d", "1/3", "2/3", 0.5]], "relaxed_in": "r²SCAN+rVV10", "before_relaxation": {"source": "a calculated one from the Alexandria database", "space_group": "P-62m", "cell": {"a": 8.184, "c": 4.282}, "sites": [["Y", "3f", 0.3971, 0, 0], ["Y", "3g", 0.7629, 0, 0.5], ["Cr", "1a", 0, 0, 0], ["Sb", "2d", "1/3", "2/3", 0.5]]}}, "notes_on_the_results": {"notes": ["The formation energy is relative to hcp Y (ferromagnetic in r²SCAN+rVV10, unlike the real metal; the moments lower that metal by about 40 meV per Y atom), antiferromagnetic bcc Cr and rhombohedral Sb."], "on_the_method": {"known_error": "On compounds with a large volume per atom in our tests, it missed measured formation enthalpies by 0.06 eV per atom and volumes by 1.7% on average. Its competing phases and elements may have used any of our builds. Put on one zero, their energies agreed within 0.13 meV per atom in nine of ten, but about one magnetic run in fifty ended in another state."}}, "run_times": {"relaxation_and_ground_state": ["The learned potential PET-OMat, first guess at the structure, which DFT may not use (9 atoms): 10 s on 4 vCPUs (AMD EPYC).", "r²SCAN+rVV10 single point, 2 runs (9 atoms, spin-polarised): 46 s (54 k-points) and 94 s (225 k-points, light settings) on 4 vCPUs.", "r²SCAN+rVV10 relaxation, 2 runs (spin-polarised): 21 s (9 atoms, 225 k-points, 6 steps) and 30 s (18 atoms, 84 k-points, 4 steps) on 16 vCPUs (AMD EPYC).", "r²SCAN+rVV10 single point, 2 runs (9 atoms, spin-polarised, light settings): 40 s (225 k-points) and 45 s (250 k-points) on 4 vCPUs (Intel Xeon).", "r²SCAN+rVV10 single point, 9 runs (spin-polarised): from 6 s (9 atoms, 324 k-points, light settings) to 63 s (36 atoms, 108 k-points, light settings) on 16 vCPUs (AMD EPYC), summing to 3.6 min.", "r²SCAN+rVV10 single point with band energies (9 atoms, 432 k-points, bands at 98 k-points, spin-polarised): 24 s on 16 vCPUs (AMD EPYC).", "r²SCAN+rVV10 single point with density of states (9 atoms, 112 k-points, 896-point k-mesh for the density of states, spin-polarised): 12 s on 16 vCPUs (AMD EPYC).", "r²SCAN+rVV10+SOC single point with density of states (9 atoms, 112 k-points, 896-point k-mesh for the density of states): 40 s on 16 vCPUs (AMD EPYC).", "Together these used 1.8 vCPU-hours."]}}